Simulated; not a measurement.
{"formula": "ScInGe2O7", "space_group": "C2/m", "property": "random alloy", "of": {"alloy": "(Sc1-xInx)2Ge2O7", "x": 0.5}, "method": {"name": "r²SCAN on a special quasirandom cell of 110 atoms, at 0 K and without the entropy of mixing; the gap is HSE06's without spin–orbit coupling, self-consistent on one k-point, plus what a dense mesh adds in the end members, and with degenerate band edges averaged", "program": "The DFT code, and icet 4.0 for the arrangement", "known_error": "In our tests on crystals other than halides to which it gave 4 to 6 eV, HSE06 missed 14 measured band gaps by 0.4 eV on average, nearly always too narrow, and 28 edges of absorption by as much, either way; in 15 alloys, mostly of tetrahedral semiconductors, its bowing was 0.2 eV off on average."}, "notes": ["The distances are means over each shared site's 6 nearest atoms."], "values": {"band_gap_eV": 4.73, "band_gap_with_spin_orbit_eV": 4.73, "gap_type": "direct", "valence_top_at": "Γ", "conduction_bottom_at": "Γ", "bowing_at_this_x_eV": 1.55, "end_members_gaps_in_this_structure_eV": {"Sc2Ge2O7": 6.34, "In2Ge2O7": 3.86}, "mixing_energy_meV_per_atom": 0.3, "interaction_parameter_eV_per_shared_site": 0.007, "formation_energy_eV_per_atom": -2.299, "density_g_per_cm3": 4.96, "volume_Å3_per_atom": 12.7, "volume_above_vegards_law_percent": -0.2, "mean_nearest_neighbour_distances_Å": {"Sc–O": 2.13, "In–O": 2.18}}, "structure": {"cell": {"a": 6.629, "b": 8.757, "c": 4.928, "beta": 102.47}, "sites": [[{"Sc": 0.5, "In": 0.5}, "4g", 0, 0.3081, 0], ["Ge", "4i", 0.2345, 0, 0.4062], ["O", "2c", 0, 0, 0.5], ["O", "4i", 0.4098, 0, 0.7285], ["O", "8j", 0.2388, 0.1661, 0.2088]], "relaxed_in": "r²SCAN", "starting_structure": "one between the relaxed Sc2Ge2O7 and In2Ge2O7, both begun in the structure of Sc2Ge2O7, which is a calculated one from the Open Quantum Materials Database"}, "ground_state": {"method": "r²SCAN", "program": "dft", "energy_above_hull_meV_per_atom": 8}, "notes_on_the_results": {"notes": ["Among measured and predicted phases the hull is of In2Ge2O7 (Fd-3m) and Sc2Ge2O7 (Fd-3m), and lies 8 meV per atom below the end members in this structure, from which the mixing energy is taken.", "The structure is the supercell's average, in Sc2Ge2O7's symmetry, and the atoms lie up to 0.28 Å from its sites. A learned potential took the relaxation's first steps, and DFT finished it.", "The formation energy is relative to hcp Sc (ferromagnetic in r²SCAN, unlike the real metal; the moments lower that metal by about 40 meV per Sc atom), tetragonal In, diamond Ge and O₂ molecules.", "The In₂Ge₂O₇ on the hull lies 4 meV per atom below a measured form, which is in space group C2/m (COD 8100988)."]}, "run_times": {"this_property": ["r²SCAN single point, 2 runs (11 atoms): 6 s (80 k-points, spin-polarised) and 10 s (270 k-points) on 4 vCPUs (AMD EPYC).", "r²SCAN relaxation (11 atoms, 80 k-points, 4 steps): 6 s on 4 vCPUs (AMD EPYC).", "r²SCAN single point with band energies (11 atoms, 80 k-points, bands at 147 k-points): 7 s on 16 vCPUs (AMD EPYC).", "r²SCAN single point with band energies (11 atoms, 80 k-points, bands at 31 k-points): 7 s on 4 vCPUs (AMD EPYC).", "The learned potential PET-MAD, first guess at the structure, which DFT may not use (11 atoms): 13 s on 4 vCPUs (AMD EPYC).", "r²SCAN single point, 5 runs (11 atoms): from 9 s (80 k-points) to 16 s (288 k-points) on 4 vCPUs (AMD EPYC), summing to 58 s.", "r²SCAN relaxation, 3 runs (11 atoms): from 8 s (48 k-points, 2 steps) to 13 s (60 k-points, 7 steps) on 4 vCPUs (AMD EPYC), summing to 30 s.", "r²SCAN relaxation (110 atoms, 2×2×2 k-mesh, 5 steps): 74 s on 16 vCPUs (AMD EPYC).", "r²SCAN single point with band energies, 4 runs (11 atoms): from 6 s (10 k-points, bands at 6 k-points) to 16 s (75 k-points, bands at 114 k-points) on 4 vCPUs (AMD EPYC), summing to 35 s.", "r²SCAN single point with band energies (110 atoms, 1 k-point, bands at 7 k-points): 25 s on 16 vCPUs (AMD EPYC).", "The learned potential PET-MAD, relaxations of the shaken end members, with the choice of their supercell (110 atoms): 2.4 min on 4 vCPUs (AMD EPYC).", "HSE06 single point with band energies, 4 runs (11 atoms, bands at 6 k-points): from 11 s (48 k-points) to 16 s (10 k-points) on 16 vCPUs (AMD EPYC), summing to 55 s.", "icet and the learned potential PET-MAD, search for a special quasirandom structure, and its relaxation to start DFT from (110 atoms): 98 s on 4 vCPUs (AMD EPYC).", "r²SCAN+SOC single point with band energies, 2 runs (11 atoms, 10 k-points, bands at 6 k-points): 12 to 13 s each on 4 vCPUs (AMD EPYC).", "HSE06 single point with unfolded bands (110 atoms, 1 k-point, bands at 6 k-points): 43 min on 16 vCPUs (AMD EPYC).", "Together these used 13 vCPU-hours.", "Its runs, timed or not, include those on its pure end members."]}}